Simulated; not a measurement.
{"formula": "PuH3", "space_group": "P6_3/mmc", "property": "electric field gradients and quadrupole couplings", "method": {"name": "r²SCAN", "program": "dft", "known_error": "In our tests on 74 crystals, none a known magnet or with a U, 83 quadrupole couplings lay typically 10% from the measured ones, but small ones can be far off, and in four salts with nearly degenerate d orbitals Fe's Mössbauer splittings were mostly 1.6 to 3 times too large."}, "notes": ["The gradients are for atoms at rest. Vzz is the tensor's principal value of largest size. A coupling is the size of eQVzz/h, for the isotope's tabulated quadrupole moment Q (Stone, IAEA, INDC(NDS)-0833, 2021). A site's number counts its element's sites in the structure's order.", "Spin–orbit coupling is left out, which can move the gradients at and beside Pu. In our tests it moved some heavy elements' by next to nothing, and Bi's in Bi₂Se₃ by over half.", "The gradients are those of the magnetic state, whose order, uneven filling of the orbitals or slight distortion can give a site a gradient or an asymmetry that the structure's symmetry forbids. Where it makes a site's atoms differ, the largest is given. An NQR line leaves out the hyperfine field of that order, which would split it.", "Our tests had no ²H.", "The remaining notes are on the crystal's structure and ground state.", "A partly filled 5f shell has several states in r²SCAN, and a calculation can end in one that is up to 0.1 eV per atom above the lowest, with another gap and another ranking of the magnetic orders.", "r²SCAN puts the filled 5f levels of plutonium too high and the empty ones too low, so the real gap may be much wider than r²SCAN's.", "With spin–orbit coupling a gap in r²SCAN is usually too narrow, so it needn't be nearer the real one than the gap without.", "r²SCAN can choose the wrong magnetic order, or give one to a crystal that really has none."], "caution": "The crystal's structure or ground state is in some doubt; see the notes after the results.", "values": {"sites": {"Pu": {"Vzz_1e21_V_per_m2": null}, "H1": {"Vzz_1e21_V_per_m2": -0.7, "asymmetry": 0.0, "Vzz_axis": "along c", "isotope": "2H", "quadrupole_coupling_size_MHz": 0.048, "highest_NQR_line_MHz": 0.036}, "H2": {"Vzz_1e21_V_per_m2": 0.177, "asymmetry": 0.0, "Vzz_axis": "along c (along its bonds to H and Pu)", "isotope": "2H", "quadrupole_coupling_size_MHz": 0.012, "highest_NQR_line_MHz": 0.009}}}, "structure": {"cell": {"a": 3.752, "c": 6.714}, "sites": [["Pu", "2c", "1/3", "2/3", 0.25], ["H", "2b", 0, 0, 0.25], ["H", "4f", "1/3", "2/3", 0.5922]], "relaxed_in": "r²SCAN", "starting_structure": "a calculated one from the Materials Project"}, "ground_state": {"method": "r²SCAN", "program": "dft", "energy_above_hull_meV_per_atom": 0, "magnetic_order": "antiferromagnetic"}, "notes_on_the_results": {"notes": ["In 10²¹ V/m², Vzz comes out as +5.79 (asymmetry 0.00) at Pu. That isn't given as a value, since the f shell may be partly filled, and this calculation can't be relied on for which of its orbitals are filled.", "The remaining notes are on the crystal's structure and ground state.", "The ground state's moments on plutonium are the spins alone, without the orbital moments that spin–orbit coupling brings. The real moments on plutonium, and their order, may be quite different, or they may vanish."]}, "run_times": {"this_property": ["r²SCAN single point with electric field gradients (8 atoms, 600 k-points, spin-polarised): 28 s on 4 vCPUs (AMD EPYC)."]}}